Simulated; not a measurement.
{"formula": "MgAl2TeSe3", "space_group": "P1", "property": "piezoelectric response", "method": {"name": "r²SCAN+rVV10, from the Berry phases and stresses of strained cells, the Born charges and the vibrations at Γ, at 0 K, with the response to a field in r²SCAN", "program": "dft", "known_error": "In our tests of r²SCAN on three crystals like wurtzite, d₃₃ was 2 to 20% from the measured one, and a soft crystal's coefficients, or those whose electrons' and atoms' parts largely cancel, can be much further off."}, "notes": ["The coefficients are the independent ones of one domain, in Voigt's notation, with x along a and y in the plane of a and b. e is for a held strain, and d for a free crystal. Both change sign in the inverted crystal.", "The values leave out spin–orbit coupling.", "The remaining notes are on the crystal's structure and ground state.", "The gap in r²SCAN+rVV10 is typically 20 to 30% too narrow, by our tests."], "structure": {"cell": {"a": 5.813, "b": 5.918, "c": 6.777, "alpha": 114.17, "beta": 114.57, "gamma": 91.13}, "sites": [["Mg", "1a", 0, 0, 0], ["Al", "1a", 0.2155, 0.739, 0.4786], ["Al", "1a", 0.4734, 0.5148, 0.9916], ["Te", "1a", 0.5923, 0.1392, 0.7078], ["Se", "1a", 0.1052, 0.6082, 0.7261], ["Se", "1a", 0.372, 0.4054, 0.2553], ["Se", "1a", 0.8476, 0.8663, 0.2523]], "relaxed_in": "r²SCAN+rVV10", "starting_structure": "a calculated one from the Open Quantum Materials Database"}, "values": {"largest_longitudinal_e_C_per_m2": 0.23, "largest_longitudinal_d_pC_per_N": 4.4, "largest_shear_d_pC_per_N": 8.6, "size_of_hydrostatic_d_pC_per_N": 0.7, "largest_longitudinal_g_mV_m_per_N": 61.6, "largest_thickness_coupling_k2_percent": 1.0, "largest_shear_thickness_coupling_k2_percent": 2.0, "largest_clamped_film_e31f_C_per_m2": 0.24, "largest_harvesting_figure_GPa": 0.83, "e_C_per_m2": {"e11": -0.04, "e12": -0.02, "e13": -0.04, "e14": 0.14, "e15": -0.02, "e16": 0.0, "e21": -0.02, "e22": 0.0, "e23": -0.01, "e24": 0.03, "e25": 0.15, "e26": -0.01, "e31": -0.01, "e32": 0.06, "e33": -0.03, "e34": 0.01, "e35": -0.04, "e36": 0.19}, "d_pC_per_N": {"d11": -1.0, "d12": 0.7, "d13": -0.3, "d14": 4.5, "d15": -0.8, "d16": 0.2, "d21": -0.3, "d22": 0.3, "d23": 0.1, "d24": 1.0, "d25": 4.7, "d26": -0.6, "d31": -1.1, "d32": 2.6, "d33": -1.6, "d34": 0.7, "d35": -1.7, "d36": 7.8}}, "ground_state": {"method": "r²SCAN+rVV10", "program": "dft", "energy_above_hull_meV_per_atom": 11, "magnetic_order": "none"}, "notes_on_the_results": {"notes": ["Elastic constants, with the atoms free and no field: C₁₁ = 54.9, C₁₂ = 25.1, C₁₃ = 33.2, C₂₂ = 54.6, C₂₃ = 32.7, C₃₃ = 53.0, C₄₄ = 31.1, C₅₅ = 31.5 and C₆₆ = 25.5 GPa, among others.", "The longitudinal e is largest in size along (x, y, z) = (−0.56, −0.60, 0.56), at +0.23 C/m². Of that, −0.49 comes from the electrons with the atoms held, and +0.72 from the atoms' shifts.", "A plate's most nearly longitudinal thickness vibration has a coupling k² of up to 1.0%, with the plate's normal along (x, y, z) = (0.68, −0.44, 0.58). Along it, the static permittivity with the cell held is 7.9, and the stiffness against stretching is 70 GPa. A shear thickness vibration's k² is up to 2.0%, with the normal along (x, y, z) = (0.09, −0.70, 0.71). Its motion is along (x, y, z) = (1.00, 0.04, −0.03), with an e of 0.19 C/m² in size and a stiffness at zero field of 26.7 GPa. The static permittivity along that normal is 7.7.", "In a film that its substrate holds in the plane, the transverse coefficient e₃₁,f, which is the charge on its faces for a stretch in the plane, is up to 0.24 C/m² in size, with the film's normal along (x, y, z) = (0.05, 0.00, 1.00). With that normal, e₃₁,f is +0.24 C/m² for a stretch along (x, y, z) = (0.63, 0.78, −0.03), against −0.15 for one across that. Of the +0.24, −0.43 comes from the electrons with the atoms held, and +0.67 from the atoms' shifts, to which the vibration at 303 cm⁻¹ (76% Al and 15% Se, by kinetic energy) gives +0.36. The harvesting figure e₃₁,f²/ε is up to 0.83 GPa, with the normal along (x, y, z) = (0.04, 0.00, 1.00), where the film's relative permittivity is 8.1.", "In size, the largest longitudinal d is 4.4 pC/N, along (x, y, z) = (0.62, −0.42, 0.66). The largest voltage coefficient g of a plate with electrodes on its faces, which is d over the free crystal's permittivity, both along its normal, is 61.6 mV m/N, along (x, y, z) = (0.63, −0.42, 0.65). The largest shear coefficient of any cut is 8.6 pC/N in size, with the field along (x, y, z) = (−0.02, 0.00, 1.00), and the shear in the plane normal to the field. The hydrostatic coefficient, which is the polarisation that an equal pressure on all sides gives, is 0.7 pC/N in size."]}, "run_times": {"this_property": ["r²SCAN+rVV10 finite-difference Γ-point phonons with their ground state (7 atoms, 100 k-points): 3.5 min on 16 vCPUs (Intel Xeon).", "r²SCAN DFPT permittivity and Born charges with their ground state (7 atoms, 100 k-points, further k-points of its own for the field's response): 27 s on 16 vCPUs (AMD EPYC).", "r²SCAN+rVV10 single point with Berry-phase polarisation, 13 runs (7 atoms, 100 k-points): 30 to 61 s each on 4 vCPUs (Intel Xeon), summing to 8.4 min.", "Together these used 96 vCPU-minutes."]}}